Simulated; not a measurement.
{"formula": "Lu4Hf3O12", "space_group": "P-1", "property": "shifts of the vibrations at Γ with pressure", "method": {"name": "harmonic modes at Γ, from force constants by perturbation theory in r²SCAN, in cells with 2% less and more volume, with the shape and atoms relaxed", "program": "The DFT code, with our own scripts for the modes and their slopes", "known_error": "In our tests on 14 insulators without moments, half of 62 measured slopes, all under 10 cm⁻¹ per GPa, were met within 0.4, and nine in ten within 1.1."}, "notes": ["A Grüneisen parameter is −d ln ν/d ln V, and a slope is that times the frequency over the bulk modulus, both at zero pressure and 0 K.", "In our tests, two codes' Grüneisen parameters differed by up to 0.15 for lines above 170 cm⁻¹, and mostly by up to 0.4 for those from 90 to 150, and none under 90 was compared. For a line near 90 cm⁻¹ that pressure softens fast, they were −5.9 and −4.4.", "Polar modes are taken at their transverse frequencies.", "The cell's angles change too, so the axes' changes needn't add up to the volume's.", "The values leave out spin–orbit coupling.", "The remaining notes are on the crystal's structure and ground state.", "The gap in r²SCAN is typically 20 to 30% too narrow, by our tests.", "With spin–orbit coupling a gap in r²SCAN is usually too narrow, so it needn't be nearer the real one than the gap without."], "structure": {"cell": {"a": 6.237, "b": 6.259, "c": 6.438, "alpha": 99.86, "beta": 98.75, "gamma": 99.48}, "sites": [["Lu", "2i", 0.3063, 0.1349, 0.6112], ["Lu", "2i", 0.3882, 0.6986, 0.8662], ["Hf", "1a", 0, 0, 0], ["Hf", "2i", 0.1509, 0.6039, 0.3291], ["O", "2i", 0.0284, 0.6771, 0.8864], ["O", "2i", 0.0822, 0.9185, 0.3075], ["O", "2i", 0.1721, 0.4267, 0.5736], ["O", "2i", 0.3157, 0.0699, 0.941], ["O", "2i", 0.4142, 0.5812, 0.1787], ["O", "2i", 0.4149, 0.8116, 0.5681]], "relaxed_in": "r²SCAN", "starting_structure": "a guess, made by putting other elements into another crystal's structure, and relaxing or resizing it with learned potentials"}, "values": {"highest_mode_slope_cm-1_per_GPa": 4.0, "highest_mode_gruneisen_parameter": 0.97, "least_gruneisen_parameter_of_modes_from_50_cm-1": -0.2, "modes": [{"frequency_cm-1": 93, "symmetry": "Ag", "allowed_in": "Raman", "gruneisen_parameter": -0.2, "slope_cm-1_per_GPa": -0.1, "kinetic_energy_and_motion": "Hf 51%, Lu 41%"}, {"frequency_cm-1": 95, "symmetry": "Au", "allowed_in": "infrared", "gruneisen_parameter": 0.6, "slope_cm-1_per_GPa": 0.3, "kinetic_energy_and_motion": "Lu 51%, Hf 40%"}, {"frequency_cm-1": 102, "symmetry": "Ag", "allowed_in": "Raman", "gruneisen_parameter": 1.8, "slope_cm-1_per_GPa": 1.0, "kinetic_energy_and_motion": "Lu 92%"}, {"frequency_cm-1": 107, "symmetry": "Au", "allowed_in": "infrared", "gruneisen_parameter": 0.0, "slope_cm-1_per_GPa": 0.0, "kinetic_energy_and_motion": "Lu 59%, Hf 24%, O 17%"}, {"frequency_cm-1": 111, "symmetry": "Au", "allowed_in": "infrared", "gruneisen_parameter": 2.0, "slope_cm-1_per_GPa": 1.2, "kinetic_energy_and_motion": "Lu 55%, Hf 43%"}, {"frequency_cm-1": 113, "symmetry": "Ag", "allowed_in": "Raman", "gruneisen_parameter": 2.2, "slope_cm-1_per_GPa": 1.4, "kinetic_energy_and_motion": "Lu 80%, Hf 17%"}, {"frequency_cm-1": 120, "symmetry": "Ag", "allowed_in": "Raman", "gruneisen_parameter": 1.1, "slope_cm-1_per_GPa": 0.7, "kinetic_energy_and_motion": "Lu 74%, Hf 23%"}, {"frequency_cm-1": 132, "symmetry": "Au", "allowed_in": "infrared", "gruneisen_parameter": 0.3, "slope_cm-1_per_GPa": 0.2, "kinetic_energy_and_motion": "Lu 39%, O 31%, Hf 30%"}, {"frequency_cm-1": 139, "symmetry": "Au", "allowed_in": "infrared", "gruneisen_parameter": 0.4, "slope_cm-1_per_GPa": 0.3, "kinetic_energy_and_motion": "Hf 71%, Lu 22%"}, {"frequency_cm-1": 145, "symmetry": "Ag", "allowed_in": "Raman", "gruneisen_parameter": 1.2, "slope_cm-1_per_GPa": 0.9, "kinetic_energy_and_motion": "Lu 74%, Hf 22%"}, {"frequency_cm-1": 150, "symmetry": "Ag", "allowed_in": "Raman", "gruneisen_parameter": 1.5, "slope_cm-1_per_GPa": 1.2, "kinetic_energy_and_motion": "Lu 53%, Hf 42%"}, {"frequency_cm-1": 159, "symmetry": "Ag", "allowed_in": "Raman", "gruneisen_parameter": 1.7, "slope_cm-1_per_GPa": 1.5, "kinetic_energy_and_motion": "Lu 67%, Hf 27%"}, {"frequency_cm-1": 159, "symmetry": "Au", "allowed_in": "infrared", "gruneisen_parameter": 1.4, "slope_cm-1_per_GPa": 1.2, "kinetic_energy_and_motion": "Hf 48%, Lu 43%"}, {"frequency_cm-1": 168, "symmetry": "Au", "allowed_in": "infrared", "gruneisen_parameter": 0.6, "slope_cm-1_per_GPa": 0.6, "kinetic_energy_and_motion": "Lu 48%, Hf 42%"}, {"frequency_cm-1": 178, "symmetry": "Au", "allowed_in": "infrared", "gruneisen_parameter": 1.47, "slope_cm-1_per_GPa": 1.4, "kinetic_energy_and_motion": "Lu 46%, O 28%, Hf 26%"}, {"frequency_cm-1": 192, "symmetry": "Ag", "allowed_in": "Raman", "gruneisen_parameter": 1.45, "slope_cm-1_per_GPa": 1.5, "kinetic_energy_and_motion": "Lu 61%, Hf 29%"}, {"frequency_cm-1": 196, "symmetry": "Au", "allowed_in": "infrared", "gruneisen_parameter": 1.02, "slope_cm-1_per_GPa": 1.1, "kinetic_energy_and_motion": "Lu 43%, Hf 35%, O 22%"}, {"frequency_cm-1": 205, "symmetry": "Ag", "allowed_in": "Raman", "gruneisen_parameter": 1.1, "slope_cm-1_per_GPa": 1.2, "kinetic_energy_and_motion": "Hf 54%, Lu 36%"}, {"frequency_cm-1": 229, "symmetry": "Au", "allowed_in": "infrared", "gruneisen_parameter": 1.17, "slope_cm-1_per_GPa": 1.5, "kinetic_energy_and_motion": "Hf 59%, O 29%"}, {"frequency_cm-1": 251, "symmetry": "Au", "allowed_in": "infrared", "gruneisen_parameter": 1.55, "slope_cm-1_per_GPa": 2.2, "kinetic_energy_and_motion": "O 70%, Hf 17%; stretches Lu–O"}, {"frequency_cm-1": 263, "symmetry": "Au", "allowed_in": "infrared", "gruneisen_parameter": 1.47, "slope_cm-1_per_GPa": 2.1, "kinetic_energy_and_motion": "O 78%, Hf 18%; stretches Lu–O"}, {"frequency_cm-1": 286, "symmetry": "Ag", "allowed_in": "Raman", "gruneisen_parameter": 1.94, "slope_cm-1_per_GPa": 3.1, "kinetic_energy_and_motion": "O 90%; stretches Lu–O"}, {"frequency_cm-1": 295, "symmetry": "Ag", "allowed_in": "Raman", "gruneisen_parameter": 1.56, "slope_cm-1_per_GPa": 2.6, "kinetic_energy_and_motion": "O 92%; stretches Lu–O"}, {"frequency_cm-1": 310, "symmetry": "Ag", "allowed_in": "Raman", "gruneisen_parameter": 1.65, "slope_cm-1_per_GPa": 2.9, "kinetic_energy_and_motion": "O 92%"}, {"frequency_cm-1": 333, "symmetry": "Ag", "allowed_in": "Raman", "gruneisen_parameter": 1.22, "slope_cm-1_per_GPa": 2.3, "kinetic_energy_and_motion": "O 96%; stretches Lu–O"}, {"frequency_cm-1": 333, "symmetry": "Au", "allowed_in": "infrared", "gruneisen_parameter": 1.59, "slope_cm-1_per_GPa": 2.9, "kinetic_energy_and_motion": "O 93%; stretches Lu–O"}, {"frequency_cm-1": 345, "symmetry": "Au", "allowed_in": "infrared", "gruneisen_parameter": 1.79, "slope_cm-1_per_GPa": 3.4, "kinetic_energy_and_motion": "O 95%; stretches Lu–O"}, {"frequency_cm-1": 351, "symmetry": "Ag", "allowed_in": "Raman", "gruneisen_parameter": 1.22, "slope_cm-1_per_GPa": 2.4, "kinetic_energy_and_motion": "O 97%; stretches Lu–O"}, {"frequency_cm-1": 353, "symmetry": "Au", "allowed_in": "infrared", "gruneisen_parameter": 1.88, "slope_cm-1_per_GPa": 3.7, "kinetic_energy_and_motion": "O 90%; stretches Lu–O and Hf–O"}, {"frequency_cm-1": 364, "symmetry": "Au", "allowed_in": "infrared", "gruneisen_parameter": 2.34, "slope_cm-1_per_GPa": 4.7, "kinetic_energy_and_motion": "O 95%; stretches Lu–O"}, {"frequency_cm-1": 380, "symmetry": "Au", "allowed_in": "infrared", "gruneisen_parameter": 1.48, "slope_cm-1_per_GPa": 3.1, "kinetic_energy_and_motion": "O 93%; stretches Lu–O"}, {"frequency_cm-1": 384, "symmetry": "Ag", "allowed_in": "Raman", "gruneisen_parameter": 1.82, "slope_cm-1_per_GPa": 3.9, "kinetic_energy_and_motion": "O 98%; stretches Lu–O"}, {"frequency_cm-1": 396, "symmetry": "Au", "allowed_in": "infrared", "gruneisen_parameter": 1.34, "slope_cm-1_per_GPa": 2.9, "kinetic_energy_and_motion": "O 96%; stretches Hf–O and Lu–O"}, {"frequency_cm-1": 398, "symmetry": "Ag", "allowed_in": "Raman", "gruneisen_parameter": 1.2, "slope_cm-1_per_GPa": 2.7, "kinetic_energy_and_motion": "O 96%; stretches Hf–O and Lu–O"}, {"frequency_cm-1": 416, "symmetry": "Au", "allowed_in": "infrared", "gruneisen_parameter": 1.64, "slope_cm-1_per_GPa": 3.8, "kinetic_energy_and_motion": "O 98%; stretches Lu–O"}, {"frequency_cm-1": 420, "symmetry": "Ag", "allowed_in": "Raman", "gruneisen_parameter": 1.27, "slope_cm-1_per_GPa": 3.0, "kinetic_energy_and_motion": "O 98%; stretches Lu–O"}, {"frequency_cm-1": 435, "symmetry": "Au", "allowed_in": "infrared", "gruneisen_parameter": 1.17, "slope_cm-1_per_GPa": 2.8, "kinetic_energy_and_motion": "O 98%; stretches Hf–O and Lu–O"}, {"frequency_cm-1": 439, "symmetry": "Au", "allowed_in": "infrared", "gruneisen_parameter": 1.13, "slope_cm-1_per_GPa": 2.8, "kinetic_energy_and_motion": "O 97%; stretches Hf–O and Lu–O"}, {"frequency_cm-1": 441, "symmetry": "Ag", "allowed_in": "Raman", "gruneisen_parameter": 1.23, "slope_cm-1_per_GPa": 3.0, "kinetic_energy_and_motion": "O 99%; stretches Lu–O"}, {"frequency_cm-1": 457, "symmetry": "Ag", "allowed_in": "Raman", "gruneisen_parameter": 1.11, "slope_cm-1_per_GPa": 2.8, "kinetic_energy_and_motion": "O 99%; stretches Lu–O"}, {"frequency_cm-1": 486, "symmetry": "Ag", "allowed_in": "Raman", "gruneisen_parameter": 1.52, "slope_cm-1_per_GPa": 4.1, "kinetic_energy_and_motion": "O 97%"}, {"frequency_cm-1": 505, "symmetry": "Ag", "allowed_in": "Raman", "gruneisen_parameter": 1.29, "slope_cm-1_per_GPa": 3.6, "kinetic_energy_and_motion": "O 99%; stretches Lu–O and Hf–O"}, {"frequency_cm-1": 517, "symmetry": "Au", "allowed_in": "infrared", "gruneisen_parameter": 1.6, "slope_cm-1_per_GPa": 4.6, "kinetic_energy_and_motion": "O 99%; stretches Hf–O and Lu–O"}, {"frequency_cm-1": 535, "symmetry": "Ag", "allowed_in": "Raman", "gruneisen_parameter": 1.7, "slope_cm-1_per_GPa": 5.0, "kinetic_energy_and_motion": "O 99%; stretches Hf–O"}, {"frequency_cm-1": 539, "symmetry": "Au", "allowed_in": "infrared", "gruneisen_parameter": 1.46, "slope_cm-1_per_GPa": 4.4, "kinetic_energy_and_motion": "O 99%; stretches Lu–O and Hf–O"}, {"frequency_cm-1": 550, "symmetry": "Ag", "allowed_in": "Raman", "gruneisen_parameter": 1.54, "slope_cm-1_per_GPa": 4.7, "kinetic_energy_and_motion": "O 99%; stretches Lu–O and Hf–O"}, {"frequency_cm-1": 556, "symmetry": "Au", "allowed_in": "infrared", "gruneisen_parameter": 1.34, "slope_cm-1_per_GPa": 4.1, "kinetic_energy_and_motion": "O 99%; stretches Hf–O and Lu–O"}, {"frequency_cm-1": 587, "symmetry": "Au", "allowed_in": "infrared", "gruneisen_parameter": 1.06, "slope_cm-1_per_GPa": 3.5, "kinetic_energy_and_motion": "O 99%; stretches Lu–O and Hf–O"}, {"frequency_cm-1": 594, "symmetry": "Au", "allowed_in": "infrared", "gruneisen_parameter": 1.21, "slope_cm-1_per_GPa": 4.0, "kinetic_energy_and_motion": "O 99%; stretches Lu–O"}, {"frequency_cm-1": 595, "symmetry": "Ag", "allowed_in": "Raman", "gruneisen_parameter": 1.47, "slope_cm-1_per_GPa": 4.8, "kinetic_energy_and_motion": "O 100%; stretches Hf–O"}, {"frequency_cm-1": 644, "symmetry": "Ag", "allowed_in": "Raman", "gruneisen_parameter": 1.24, "slope_cm-1_per_GPa": 4.4, "kinetic_energy_and_motion": "O 99%; stretches Lu–O"}, {"frequency_cm-1": 677, "symmetry": "Au", "allowed_in": "infrared", "gruneisen_parameter": 0.85, "slope_cm-1_per_GPa": 3.2, "kinetic_energy_and_motion": "O 99%; stretches Hf–O"}, {"frequency_cm-1": 694, "symmetry": "Ag", "allowed_in": "Raman", "gruneisen_parameter": 1.05, "slope_cm-1_per_GPa": 4.1, "kinetic_energy_and_motion": "O 99%; stretches Hf–O and Lu–O"}, {"frequency_cm-1": 742, "symmetry": "Ag", "allowed_in": "Raman", "gruneisen_parameter": 0.97, "slope_cm-1_per_GPa": 4.0, "kinetic_energy_and_motion": "O 99%; stretches Hf–O"}], "bulk_modulus_GPa": 180, "percent_change_of_axes_for_1_percent_of_volume": {"a": 0.26, "b": 0.27, "c": 0.47}}, "ground_state": {"method": "r²SCAN", "program": "dft", "energy_above_hull_meV_per_atom": 0, "magnetic_order": "none"}, "notes_on_the_results": {"notes": ["A separate calculation of its harmonic spectrum, by frozen waves, found no imaginary mode at its own wavevectors."]}, "run_times": {"this_property": ["r²SCAN relaxation in a fixed cell, 11 runs (19 atoms, 180 k-points): from 28 s (3 steps) to 61 s (5 steps) on 16 vCPUs (AMD EPYC), summing to 8.4 min.", "r²SCAN DFPT Γ-point phonons with their ground state, 3 runs (19 atoms, 48 k-points): 48 to 52 s each on 16 vCPUs (AMD EPYC), summing to 2.5 min.", "Together these used 2.9 vCPU-hours."]}}